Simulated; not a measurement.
{"formula": "Ba4Si23", "space_group": "Pm-3n", "property": "dilute substitutional solute", "of": {"solute": "C", "on_the_site_of": "Si"}, "method": {"name": "r²SCAN supercell, relaxed in a fixed cell and corrected for its strain", "program": "dft", "known_error": "In pure non-magnetic metals, plain r²SCAN missed 22 measured heats of solution by 0.13 eV on average and up to 0.5, 32 changes of volume by 0.6 Å³ and up to 3.8, with transition metals' the worst, and 18 bindings with a vacancy by 0.07 eV and up to 0.2, and all three heats at saturation were 0.3 to 0.7 eV too high; no compound was checked."}, "notes": ["One atom of C took the place of one of Si in a supercell of 54 atoms that repeats every 10.4 Å, and the atoms were relaxed in the fixed cell. Each of three unlike sites was calculated.", "An element's sites are numbered in the order in which the structure lists them.", "The remaining notes are on the crystal's structure and ground state.", "The measured crystal that matches it was made under high pressure, and may be only metastable at normal pressure."], "values": {"replaces": "Si", "site": ["Si", "24k", 0, 0.1211, 0.3065], "heat_of_solution_from_its_element_eV": 0.9, "chemical_potential_of_the_replaced_atom_for_that_heat_from_its_element_eV": 0.0, "heat_of_solution_at_saturation_eV": 1.5, "change_of_volume_Å3_per_solute_atom": 1.0}, "structure": {"cell": {"a": 10.354}, "sites": [["Ba", "2a", 0, 0, 0], ["Ba", "6c", 0.25, 0, 0.5], ["Si", "6d", 0.25, 0.5, 0], ["Si", "16i", 0.1854, 0.1854, 0.1854], ["Si", "24k", 0, 0.1211, 0.3065]], "relaxed_in": "r²SCAN", "starting_structure": "a measured one from the Crystallography Open Database"}, "ground_state": {"method": "r²SCAN", "program": "dft", "energy_above_hull_meV_per_atom": 71, "magnetic_order": "none"}, "notes_on_the_results": {"notes": ["Its heat of solution on Si3 is 0.90 eV, counted from graphite (space group P6_3/mmc). By these energies the host lies above a mixture of other phases, and so can't grow in equilibrium. The conditions that those would set stand in for its growth, with a chemical potential, counted from the element at 0 K, of 0.00 eV for Si. The heat would be 1.29 eV on Si1 and 1.66 eV on Si2. At saturation the heat on Si3 is 1.50 eV, with chemical potentials, counted from the elements at 0 K, of −0.60 eV for C and 0.00 eV for Si, in equilibrium with elemental Si and solid SiC from the Materials Project. The higher the heat at saturation, the less dissolves there. The other elements' sites weren't calculated, and may be cheaper. The host lies 71 meV per atom above its competing phases of other formulas, and is taken as level with them for the chemical potentials, which is a convention: setting them by the host and some of those phases could move a heat by many times that much.", "With the C on Si3, relaxing moves the nearest atoms: 4 Si by between 0.33 Å inwards and 0.19 Å outwards. The C ends 0.93 Å off the site, and as nearest neighbours has 3 Si at 1.88 Å. By the cell's stress and the host's bulk modulus, each atom of C would swell the crystal by 1.0 Å³, or 5% of a mean atom's volume. This state has no moments, and no run started with one on the solute.", "On Si1 the C would change the volume by −2.1 Å³, ends 1.13 Å off the site, and has 3 Si at 1.88 to 1.92 Å. On Si2 it would change the volume by −17.0 Å³, and has 4 Si at 2.00 to 2.03 Å.", "No site between the atoms was calculated, and C usually prefers one in a metal. Each cell was relaxed again after the C had been pushed 0.3 Å off its place, so that no symmetry could hold it. That lowered the cell's energy by 1.02 eV for the lone C on Si1, and the results above are for that form. A lower form may still have been missed. Zero-point motion and the entropy of vibrations are left out."]}, "run_times": {"this_property": ["Choice of a supercell: 2 s on 16 vCPUs (AMD EPYC).", "r²SCAN single point, 7 runs (54 atoms, 128 k-points): 19 s to 1.8 min each on 16 vCPUs, summing to 6.0 min.", "r²SCAN relaxation in a fixed cell, 10 runs (54 atoms, 3×3×3 k-mesh): from 23 s (5 steps) to 83 s (9 steps) on 16 vCPUs, summing to 7.2 min.", "Together these used 3.5 vCPU-hours.", "Its runs, timed or not, include those on the perfect crystal, but not any shared ones behind its elements' energies and its competing phases."]}}